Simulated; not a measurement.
{"formula": "HfAg9", "space_group": "C2/m", "property": "relaxed structure and formation energy", "method": {"name": "r²SCAN", "program": "dft", "known_error": "On alloys and other crystals with few anions or none in our tests, it missed measured formation enthalpies by 0.05 eV per atom and volumes by 1.5% on average. Its competing phases and elements may have used any of our builds. Put on one zero, their energies agreed within 0.13 meV per atom in nine of ten, but about one magnetic run in fifty ended in another state."}, "notes": ["A learned potential took the relaxation's first steps, and DFT finished it. No distortion of lower symmetry was looked for, except any that an order of spins or orbitals brings, so the crystal may be unstable against one.", "The values with spin–orbit coupling rest on a further run, with no atom moved. All the others leave it out.", "The hull is built from a list of measured and predicted phases of these elements, in the same method. Most of those were relaxed by a learned potential and then loosely by DFT, which in a few left the potential's cell as it was.", "In our tests the cohesive energies of 22 transition metals missed by 0.4 eV per atom on average, and a compound carries its elements' errors in proportion.", "The states at the Fermi level are averaged over about 0.1 eV.", "A label such as Ag1 counts that element's sites, in the structure's order.", "The formation energy is relative to hcp Hf and fcc Ag.", "Our list of phases has no other structure of this formula, so none was compared."], "structure": {"cell": {"a": 9.256, "b": 4.045, "c": 9.377, "beta": 90.82}, "sites": [["Hf", "2a", 0, 0, 0], ["Ag", "2d", 0, 0.5, 0.5], ["Ag", "4i", 0.1002, 0, 0.3024], ["Ag", "4i", 0.2011, 0, 0.5997], ["Ag", "4i", 0.299, 0, 0.9003], ["Ag", "4i", 0.4024, 0, 0.2028]], "relaxed_in": "r²SCAN", "before_relaxation": {"source": "a guess, made by putting other elements into another crystal's structure, and relaxing or resizing it with learned potentials", "space_group": "C2/m", "cell": {"a": 9.243, "b": 4.068, "c": 9.36, "beta": 91.22}, "sites": [["Hf", "2a", 0, 0, 0], ["Ag", "2d", 0, 0.5, 0.5], ["Ag", "4i", 0.0976, 0, 0.3028], ["Ag", "4i", 0.2017, 0, 0.5994], ["Ag", "4i", 0.2991, 0, 0.8971], ["Ag", "4i", 0.3988, 0, 0.2014]]}}, "values": {"formation_energy_eV_per_atom": 0.025, "energy_above_hull_meV_per_atom": 47, "cohesive_energy_eV_per_atom": 3.19, "band_gap_eV": 0.0, "states_at_fermi_level_per_eV_per_atom": 0.38, "unenhanced_sommerfeld_coefficient_mJ_per_K2_per_mol_of_atoms": 0.89, "density_g_per_cm3": 10.87, "volume_Å3_per_atom": 17.55, "magnetic_order": "none", "formation_energy_with_spin_orbit_eV_per_atom": 0.024, "band_gap_with_spin_orbit_eV": 0.0, "states_at_fermi_level_with_spin_orbit_per_eV_per_atom": 0.38, "dimensions_of_bonding": 3, "is_polar": false, "nearest_neighbours_Å": {"Ag–Ag": 2.87, "Hf–Ag": 2.89}, "neighbours": {"Hf": "12 Ag (4 at 2.89, 6 at 2.93 and 2 at 2.97 Å) [cuboctahedron]", "Ag1": "12 Ag at 2.89 to 2.93 Å [cuboctahedron]", "Ag2": "11 Ag at 2.87 to 2.96 Å and 1 Hf at 2.97 Å [cuboctahedron]", "Ag3": "12 Ag at 2.88 to 2.95 Å [cuboctahedron]", "Ag4": "3 Hf (2 at 2.89 and 1 at 2.93 Å) and 9 Ag at 2.91 to 2.98 Å [cuboctahedron]", "Ag5": "10 Ag at 2.87 to 2.98 Å and 2 Hf at 2.93 Å [cuboctahedron]"}, "lowest_mixture_of_other_formulas": [{"formula": "Ag", "share_of_atoms": 0.8}, {"formula": "HfAg", "space_group": "P4/nmm", "share_of_atoms": 0.2, "formation_energy_eV_per_atom": -0.11, "structure_is_from": "the Materials Project"}], "energy_above_that_mixture_meV_per_atom": 47}, "notes_on_the_results": {"notes": ["The relaxed crystal is itself among the listed phases, one built by analogy with a form of HfAu₉.", "No lower state came from starting with parallel or opposed spins."]}, "run_times": {"relaxation_and_ground_state": ["The learned potential PET-MAD, first guess at the structure, which DFT may not use (10 atoms): 13 s on 4 vCPUs (AMD EPYC).", "r²SCAN single point, 3 runs (10 atoms): from 14 s (180 k-points, light settings) to 16 s (192 k-points, light settings) on 4 vCPUs (AMD EPYC), summing to 45 s.", "r²SCAN single point, 8 runs: from 5 s (10 atoms, 180 k-points, spin-polarised, light settings) to 50 s (20 atoms, 96 k-points, spin-polarised, light settings) on 16 vCPUs, summing to 2.5 min.", "r²SCAN relaxation, 2 runs (10 atoms): 19 s (243 k-points, 5 steps) and 26 s (576 k-points, 4 steps) on 16 vCPUs (AMD EPYC).", "r²SCAN single point with band energies (10 atoms, 288 k-points, bands at 347 k-points): 25 s on 16 vCPUs (AMD EPYC).", "r²SCAN single point with density of states (10 atoms, 144 k-points, 1,152-point k-mesh for the density of states): 15 s on 16 vCPUs (AMD EPYC).", "r²SCAN+SOC single point with density of states (10 atoms, 144 k-points, 1,152-point k-mesh for the density of states): 58 s on 16 vCPUs (AMD EPYC).", "Together these used 81 vCPU-minutes."]}}